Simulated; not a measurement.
{"fragment": "CH3N", "formula": "CH3N", "face": "tetragonal WSi₂(112)", "about": "Part of a network of reactions for the thermal atomic layer deposition of WSi2 on itself. The slab was cut from the crystal at rev-vdW-DF2's lattice (a = 3.226, c = 7.858 Å), and is 8.4 Å thick, with its lowest 57% of atoms held and Si outermost. In rev-vdW-DF2 it had the lowest surface energy of 19 endings of 9 low-index faces that aren't polar, each in its smallest cell, at chemical potentials midway between those of the film's equilibria with its two neighbouring solids. In rev-vdW-DF2's tests of this slab with Cl, CO and an adatom, a finer k-mesh than the energies' moved an energy of adsorption by up to 0.005 eV (0.3%), a wider cell (where the site was the same) by 0.04 eV (2.4%), and more held layers by 0.09 eV (5.5%), where the percentages are of those energies' mean size. Its outer atoms shift off their symmetric places, in patterns that lie within 0.02 eV a cell of one another. The film is taken to be this form of the crystal, though it may grow in another, or be amorphous.", "method": "Plane-wave PAW DFT. rev-vdW-DF2 made the structures and vibrations, from starts that learned potentials proposed, and r²SCAN+rVV10, optB88-vdW and RPBE are single points on those structures. optB88-vdW is close kin to rev-vdW-DF2, so their agreement shows little, and RPBE has no dispersion, so it binds large fragments too weakly. A star marks what is adsorbed. Each fragment is alone in its cell on a clean face, where a film that grows is crowded and rough. Energies are electronic, with no zero-point energy unless they say so. The slab is W24Si60, with its lowest 48 atoms held, in a cell of 1.24 nm² by 25 Å, with a dipole correction. Its k-mesh is 2×2 shifted for structures and 3×3 for energies, which are extrapolated from a Gaussian smearing of 0.2 eV. Each energy had a search for lower electronic states. rev-vdW-DF2's also tested for a magnet, and the other methods have spin only where it found one. Free molecules and solids were relaxed in rev-vdW-DF2 too, in cells and meshes of their own, and each method has one cutoff for them and the slab. Atoms count as bonded within 1.22 times the sum of their covalent radii plus 0.1 Å, and hollows of different stacking aren't told apart. Wavenumbers are with the slab held still, so by the reduced mass the stretch of a bond to one of its atoms is too low, by up to about half where that atom is much the lighter.", "search": "The learned potential PET-MAD relaxed 40 starts, which were made by docking it at random sites. It then tried 16 changes to the lowest. Another learned potential relaxed 96 more starts. DFT relaxed 2 of the proposed structures.", "known_errors": ["Against 9 binding energies of H, O and small molecules on Ru, Rh and Ir, derived from measurements, the mean absolute error was 0.33 eV (29% of the mean size) in rev-vdW-DF2, 0.49 (43%) in r²SCAN+rVV10, 0.33 (29%) in optB88-vdW and 0.29 (25%) in RPBE. In rev-vdW-DF2, all of them were too strong. RPBE's error is mostly that of NH₃ and two alkanes, which it binds too weakly or not at all. In rev-vdW-DF2, 7 differences between them of over 0.2 eV (0.61 on average) were 25% off, and 100% had the right sign. So rev-vdW-DF2 missed our pass mark (0.2 eV and 25%, with differences under 50% off and 85% right in sign). Trends between faces are barely tested. No measured case had a halogen, a precursor or a large ligand, or was on Mo or a compound.", "A random 75 early fragments were searched again, about three times as hard and from another seed. In rev-vdW-DF2 that found a state over 0.1 eV lower (3% of a mean formation energy) in 6 of them, by at most 0.8 eV. The larger ones among them had had about 50 to 65 starts on PET-MAD, where later ones have 112."], "first_starts_that_became_something_else_on_PET-MAD": {"HCN* + 2 H*": 2}, "formation_energy_eV": {"reaction": "CH4(g) + NH3(g) → CH3N* + 2 H2(g)", "rev-vdW-DF2": 0.22, "r²SCAN+rVV10": 0.36, "optB88-vdW": 0.14, "RPBE": 1.06, "range": "0.92 eV, 207% of their mean size (0.22 eV without RPBE)", "signs": "agree"}, "in_rev-vdW-DF2": {"bonded": "N to 2 Si and 1 W", "bonds_to_the_slab_Å": {"N5–Si(s)": [1.8, 1.86], "N5–W(s)": [2.24]}, "own_bonds_Å": {"C1–H2": 1.1, "C1–H3": 1.1, "C1–H4": 1.1, "C1–N5": 1.48}, "bader_charge_e": -1.41, "bader_charges_e": {"C1": 0.31, "H2": 0.02, "H3": 0.02, "H4": 0.02, "N5": -1.78}, "work_function_eV": {"clean": 4.63, "with_it": 4.32}, "d_band_centre_of_the_bonded_atoms_when_clean_eV": -0.31, "largest_move_of_a_slab_atom_Å": 0.35, "wavenumbers_cm-1": "163 178 227 361 408 560 1026 1101 1118 1396 1430 1435 2915 2987 3000", "poses_and_their_eV_above_it_on_the_structures_mesh": [["N to 2 Si and 1 W", 0.0], ["N to 2 Si", 0.26]], "structure_Å": "C1 0.00 0.00 1.85; H2 -1.07 -0.26 1.85; H3 0.56 -0.86 2.25; H4 0.16 0.88 2.49; N5 0.45 0.29 0.47; W(s) 0.40 -1.20 -1.20; Si(s) -0.50 1.46 -0.53; Si(s) 2.27 0.33 0.07"}, "run_times": ["a search for a fragment's poses with the learned potential PET-MAD (89 atoms): 194 s on 16 vCPUs (AMD EPYC).", "relaxations with a learned potential, and not DFT (89 atoms): 11 s on one shared H100.", "rev-vdW-DF2 relaxation of a slab, 3 runs (84 to 89 atoms): 26 to 103 s each on 16 vCPUs (AMD EPYC).", "rev-vdW-DF2 single point on a slab, with a search for lower electronic states, 3 runs (84 to 89 atoms): 16 to 257 s each on 16 vCPUs (AMD EPYC).", "r²SCAN+rVV10 single point on a slab, with a search for lower electronic states, 2 runs (84 to 89 atoms): 82 to 206 s each on 16 vCPUs (AMD EPYC, Intel Xeon).", "optB88-vdW single point on a slab, with a search for lower electronic states, 2 runs (84 to 89 atoms): 29 to 37 s each on 16 vCPUs (AMD EPYC).", "RPBE single point on a slab, with a search for lower electronic states, 2 runs (84 to 89 atoms): 19 to 28 s each on 16 vCPUs (AMD EPYC).", "rev-vdW-DF2 force constants of an adsorbate by finite differences in the DFT code (89 atoms): 383 s on 16 vCPUs (AMD EPYC)."]}